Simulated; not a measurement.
{"formula": "AgIrF7", "space_group": "Pnma", "property": "band gap", "method": {"name": "HSE06, without phonons or spin–orbit coupling", "program": "dft", "known_error": "In our one test on a magnet of a 4d or 5d metal HSE06's gap was about 2 eV wider than the measured one, and in 44 magnetic insulators of 3d metals it missed by 0.7 eV on average."}, "notes": ["HSE06's band edges were sought on its k-mesh, at points where the ground state's bands lie at or near their edges, and where its own levels pointed to a narrower gap. So a place that symmetry doesn't fix is usually taken from those bands, and is only rough.", "Spin–orbit coupling, which is left out, may change this gap.", "Coordinates of k are in the reciprocal axes of the conventional cell.", "The remaining notes are on the crystal's structure and ground state.", "The magnetic orders were compared without spin–orbit coupling, which is strong on Ir, and can change which is lowest.", "r²SCAN can choose the wrong magnetic order, or give one to a crystal that really has none."], "caution": "The crystal's structure or ground state is in some doubt; see the notes after the results.", "values": {"band_gap_eV": 1.56, "gap_type": "indirect, but nearly direct", "valence_top_at": "near k = (0, 0.2, 0)", "conduction_bottom_at": "zone-boundary point k = (0.5, 0, 0)", "least_direct_gap_eV": 1.57, "least_direct_gap_at": "zone-boundary point k = (0.5, 0, 0)", "band_gap_with_spin_orbit_eV": null}, "structure": {"cell": {"a": 7.891, "b": 7.078, "c": 10.388}, "sites": [["Ag", "4c", 0.1497, 0.25, 0.245], ["Ir", "4c", 0.3057, 0.25, 0.5587], ["F", "4c", 0.0209, 0.25, 0.0154], ["F", "4c", 0.0945, 0.25, 0.6317], ["F", "4c", 0.4012, 0.25, 0.2039], ["F", "8d", 0.119, 0.5657, 0.1793], ["F", "8d", 0.2352, 0.0674, 0.4365]], "relaxed_in": "r²SCAN", "starting_structure": "a calculated one from the Open Quantum Materials Database"}, "ground_state": {"method": "r²SCAN", "program": "dft", "energy_above_hull_meV_per_atom": 7, "band_gap_eV": 0.2, "band_gap_with_spin_orbit_eV": 0.23, "magnetic_order": "antiferromagnetic"}, "notes_on_the_results": {"notes": ["HSE06 with spin–orbit coupling isn't set up here for magnets. The change that the coupling makes in r²SCAN would leave a gap of 1.59 eV, but what it does to this partly filled shell there needn't hold in HSE06.", "The remaining notes are on the crystal's structure and ground state.", "The crystal's relaxation moved far from the starting structure.", "The ground state's band edges weren't searched for again with spin–orbit coupling, so its gap with that may be too wide."]}, "run_times": {"this_property": ["HSE06 single point with band energies (36 atoms, 18 k-points, bands at 8 k-points, spin-polarised): 3.1 min on 32 vCPUs (Intel Xeon)."]}}